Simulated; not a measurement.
{"formula": "BaZnCo2F8", "space_group": "P-1", "property": "effective masses", "method": {"name": "r²SCAN+U without spin–orbit coupling or phonons, as the bare bands' conductivity masses, averaged over each edge's carriers at 300 K", "program": "The DFT code and BoltzTraP2 26.3.1"}, "notes": ["A carrier's mass is the harmonic mean over directions.", "The distance to the next band is the least at one k-point, among the states within 0.1 eV of the edge.", "The moments are held in their order, which a real crystal may have lost at 300 K. Another order, even of nearly the same energy, can halve or double a heavy mass.", "Values are capped at 50 mₑ. A heavier mass is only rough, and the interpolation's noise can make it far too light.", "These masses can depend strongly on the U, and with the same U two codes differed by a quarter in one of our tests. Real carriers in such a crystal may hop as small polarons, which are left out.", "The remaining notes are on the crystal's structure and ground state.", "In our tests on five chlorides and bromides, the gap in r²SCAN with a U was up to 1.5 eV too narrow. We have tested no fluoride, whose gap may be several eV too narrow.", "r²SCAN+U can choose the wrong magnetic order, or give one to a crystal that really has none."], "caution": "Some of these results are doubtful; see the notes after them.", "structure": {"cell": {"a": 4.456, "b": 4.973, "c": 7.77, "alpha": 94.18, "beta": 92.9, "gamma": 93.1}, "sites": [["Ba", "1a", 0, 0, 0], ["Zn", "1b", 0, 0, 0.5], ["Co", "2i", 0.48, 0.5321, 0.6933], ["F", "2i", 0.1342, 0.2361, 0.3175], ["F", "2i", 0.1784, 0.2363, 0.7163], ["F", "2i", 0.3435, 0.7302, 0.4861], ["F", "2i", 0.4532, 0.7283, 0.9169]], "relaxed_in": "r²SCAN+U (U = 2.3 eV on Co)", "starting_structure": "a calculated one from the Alexandria database"}, "values": {"electron_mass_mₑ": 0.98, "electron_masses_by_direction_mₑ": {"at 20° from [1−11]": 0.83, "at 16° from [111]": 1.0, "at 19° from [10−1]": 1.2}, "electron_density_of_states_mass_mₑ": 0.89, "effective_density_of_conduction_states_at_300_K_per_cm3": 2.1e+19, "distance_to_the_next_conduction_band_of_its_spin_eV": 0.28, "hole_mass_mₑ": "over 50", "hole_masses_by_direction_mₑ": {"at 13° from [1−1−1]": "over 50", "at 18° from [110]": "over 50", "at 25° from [1−11]": "over 50"}, "hole_density_of_states_mass_mₑ": 25, "effective_density_of_valence_states_at_300_K_per_cm3": 3.2e+21, "distance_to_the_next_valence_band_of_its_spin_eV": 0.07}, "ground_state": {"method": "r²SCAN+U", "program": "dft", "energy_above_hull_meV_per_atom": 105, "magnetic_order": "antiferromagnetic"}, "notes_on_the_results": {"notes": ["Holes: 100 mₑ at 13° from [1−1−1], 200 at 18° from [110] and 640 at 25° from [1−11], with a harmonic mean of 190. Their density-of-states mass, with all bands and valleys, is 25.2 mₑ. At the edge's own wavevector, the next band of its spin lies 0.07 eV lower. Among the states within 0.1 eV of the edge, that vertical distance is no smaller.", "The magnetic cell is twice as large as the crystal's primitive cell. That folds the bands, so the next band can be the same one, brought from another wavevector."], "on_the_method": {"known_error": "We have no test on magnets or on bands as narrow as its holes', whose masses depend strongly on the functional and the U, and whose real carriers often hop as small polarons."}}, "run_times": {"this_property": ["r²SCAN+U single point with band energies, 5 runs (24 atoms, 120 k-points, spin-polarised): from 48 s (bands at 91 k-points) to 96 s (bands at 320 k-points) on 16 vCPUs (AMD EPYC), summing to 5.5 min.", "BoltzTraP2, band interpolation and Boltzmann transport (24 atoms, 12 bands, 362 irreducible k-points): 8 s on 4 vCPUs (AMD EPYC).", "Together these used 88 vCPU-minutes."]}}